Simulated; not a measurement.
{"subject": "InP with Pb on 6.25% of the In sites (1.2×10²¹ cm⁻³)", "series": ["Dopants on 6.25% of the In sites of InP (1.2×10²¹ cm⁻³)", "Pb on In in InP"], "host": {"name": "InP", "space_group": "F-43m", "conventional_vectors_ang": {"a": [5.886, 0.0, 0.0], "b": [0.0, 5.886, 0.0], "c": [0.0, 0.0, 5.886]}, "about": "Its lattice was relaxed beforehand in our DFT code, with r²SCAN+rVV10.", "conduction_edge_at": "Γ", "valence_edge_at": "Γ"}, "cell": {"about": "One neutral dopant in a periodic cell with the undoped lattice, so the dopants form an ordered array, all of them substitutional, with no pairs, clusters or compensating defects. It doesn't show whether so much can be dissolved, or how much of it would be active in a real sample. In particular, one neutral dopant can't form a negative DX centre by taking another's electron.", "formula": "In15P16Pb", "nearest_dopants_apart_ang": 10.2, "vectors_ang": [[-5.886, 5.886, 5.886], [5.886, -5.886, 5.886], [5.886, 5.886, -5.886]]}, "structure": {"method": "r²SCAN in VASP 6.6.1 (our patched build), on a k-mesh of 3×3×3, through Γ, with our own optimiser. PBEsol first relaxed 6 starts with no symmetry in a cell of 64 atoms: the dopant on its site, with its neighbours moved out or in, with a bond broken in either of two ways, and shaken. r²SCAN then relaxed the lowest few there, each with the symmetry that it nearly had, and the best once more with no symmetry and a bond stretched. The lowest, and up to three others that might be lower at this concentration, were then relaxed in this cell. A form with less symmetry is taken only if it's lower by about 0.03 eV. In r²SCAN, a dopant whose valence differs from the replaced atom's began with a moment, and unless one is given lost it, or was lower without it. A hybrid's own relaxation, which wasn't run, might trap a carrier that this leaves free.", "site": "In site, beside 4 P", "point_group": "-43m", "keeps_the_site's_symmetry": true, "dopant's_move_ang": 0.0, "bonds_ang": ["P 2.696", "P 2.696", "P 2.696", "P 2.696"], "moment_bohr_magnetons": 0.92, "the_replaced_atom's_bonds_ang": ["P 2.549", "P 2.549", "P 2.549", "P 2.549"], "atoms_near_the_dopant_ang": ["Pb 0.000 0.000 0.000", "P 1.557 -1.557 -1.557", "P -1.557 1.557 -1.557", "P -1.557 -1.557 1.557", "P 1.557 1.557 1.557", "In 0.003 -2.967 2.967", "In 0.003 2.967 -2.967", "In -2.967 0.003 2.967", "In 2.968 2.968 -0.003", "In 2.968 -0.003 2.968", "In -2.967 2.967 0.003", "In -0.003 2.967 2.967", "In -0.003 -2.967 -2.967", "In 2.967 0.003 -2.967", "In 2.967 -2.967 0.003", "In -2.967 -0.003 -2.967", "In -2.967 -2.967 -0.003"]}, "lattice_strain": {"method": "r²SCAN in VASP 6.6.1 (our patched build): the doped cell's stress, less the undoped cell's and corrected for the plane waves' cutoff and the forces left on its atoms, over the host's stiffness. This is the strain that would free the cell, to first order, averaged over the dopant's orientations. It includes the free carriers' own effect. The bands below are at the undoped lattice, and the gap's further change is the undoped host's under this strain, in r²SCAN.", "known_error": "Against measured lattices, for 17 dopants in Si, Ge, diamond, GaAs, GaSb and two oxides, the median error in the strain over the dopants' density was 0.25 Å³, or 9%, with every sign right, which passed our check. In those oxides, Nb's in SrTiO₃ was 1% too large, and Sn's in In₂O₃ 37% too small. It has no layered host.", "mean_linear_strain_percent": 0.49, "linear_strain_over_the_dopants'_density_ang3": 4.0, "gap's_further_change_eV": -0.086}, "bands": {"method": "Each method is a self-consistent run in VASP 6.6.1 (our patched build) on the structure above, with a Gaussian smearing of 0.08 eV and no spin–orbit coupling. Our own script unfolds its orbitals by projecting them on the host's Bloch states. A doped cell's band edge is where most of the weight of the host's edge state has gone, so the dopant's own states may lie in the gap beyond it. Where the dopant splits degenerate states, an edge or valley is the mean of those that fold onto one k-point of the cell. Changes are from the same cell with no dopant, and an edge's own shift is against the mean potential at the cores of the host's atoms beyond the dopant's neighbours. A share on an atom is that of the weight within all the atoms' spheres. Carriers count as free where over half of their orbital (or 35%, if that gives a whole number of them) lies on the host's few states nearest the edge, or nearly all on its nearest dozen, and the edge itself holds some. Two filled orbitals that share one such state evenly count as one. The plane waves reach 330 eV, with the PAW files In_d_GW, P_GW and Pb_d_GW. HSE06 takes Pb_d for the dopant. Levels are from the doped cell's valence edge, and their ranges are over the k-points that were run. The dopant's own are the states with over a quarter of their weight on it, within the energies that were looked at. For these levels, an edge that isn't well defined is taken as the undoped cell's, aligned by the potential at the cores, or, in a cell with no free carriers or partly filled band, as its lowest empty level, if that is higher.", "known_error": "Which of a dopant's carriers are bound, and its own levels, weren't checked against measurements, and one dopant in a cell can't be a mixture of charge states. Mo on 6.25% of In₂O₃'s In sites has no free electrons here in HSE06, though measured Mo-doped films have 2 to 5×10²⁰ cm⁻³. In our tests on F in ZnO and Al in Si, a cutoff of 620 eV with finer grids moved the meta-GGAs' change of gap, Fermi level and mass by at most 1%. For Al in 54 atoms of Si, a finer k-mesh moved HSE06's by 3%, 1% and under 1%. The array's shape matters. For 147 dopants in two shapes of cell, scaled to one concentration, r²SCAN's change of gap differed by a median of 0.012 eV (28% of it), and for one in ten by over 0.04 eV, or more than its own size. ", "HSE06, a screened hybrid": {"k_mesh": "2×2×2, shifted off Γ", "spin": "It was started with a moment, and the array's moments are all parallel. An edge's level is the two spins' mean.", "outcome": "The dopant mixes so strongly with the host's conduction band that its electrons are neither clearly free nor clearly bound, so they are given no number, Fermi level or mass.", "moment_bohr_magnetons": {"cell": 1.0, "in_the_dopant's_sphere": 0.12, "in_its_neighbours'": 0.42}, "undoped_gap_eV": 1.389, "conduction_edge": {"note": "It isn't well defined, since the dopant spreads its weight over levels that lie well apart.", "split_in_the_majority_spin_between": [{"shift_eV": -0.693, "weight_percent": 54}, {"shift_eV": 0.438, "weight_percent": 45}]}, "valence_edge": {"shift_eV": -0.011, "weight_kept_percent": 99, "on_the_dopant_percent": 1.3, "minority_spin_over_majority_eV": 0.054}, "gap_between_the_cell's_filled_and_empty_bands_at_the_k_points_run_eV": -0.075, "impurity_bands_in_the_gap": [{"spin": "majority", "range_at_its_few_k_points_eV": [0.71, 1.21], "on_the_dopant_percent": 24, "on_its_neighbours_percent": 52, "can_hold_electrons": 1}], "energies_looked_at_eV": [-1.1, 4.9], "notes": ["The cell's own gap is negative, as its filled and empty bands overlap.", "Its k-mesh is too coarse to give a wide band's mean level or filling, and may part one such band into several entries."]}, "r²SCAN, a meta-GGA": {"k_mesh": "6×6×6, shifted off Γ", "spin": "It was started with a moment, and the array's moments are all parallel. An edge's level is the two spins' mean.", "outcome": "The dopant mixes so strongly with the host's conduction band that its electrons are neither clearly free nor clearly bound, so they are given no number, Fermi level or mass.", "moment_bohr_magnetons": {"cell": 0.88, "in_the_dopant's_sphere": 0.13, "in_its_neighbours'": 0.38}, "conduction_edge": {"note": "It isn't well defined, since the dopant spreads its weight over levels that lie well apart.", "split_in_the_majority_spin_between": [{"shift_eV": -0.503, "weight_percent": 62}, {"shift_eV": 0.44, "weight_percent": 36}]}, "valence_edge": {"shift_eV": -0.015, "weight_kept_percent": 99, "on_the_dopant_percent": 1.2, "minority_spin_over_majority_eV": 0.038}, "gap_between_the_cell's_filled_and_empty_bands_at_the_k_points_run_eV": -0.315, "impurity_bands_in_the_gap": [{"spin": "majority", "mean_eV": 1.03, "range_eV": [0.59, 1.12], "filled_percent": 94, "on_the_dopant_percent": 26, "on_its_neighbours_percent": 48, "can_hold_electrons": 1}], "energies_looked_at_eV": [-1.1, 4.4], "notes": ["The cell's own gap is negative, as its filled and empty bands overlap."]}, "TASK, a meta-GGA made for band gaps": {"k_mesh": "6×6×6, shifted off Γ", "spin": "It was started with a moment, and the array's moments are all parallel. An edge's level is the two spins' mean.", "outcome": "The dopant mixes so strongly with the host's conduction band that its electrons are neither clearly free nor clearly bound, so they are given no number, Fermi level or mass.", "moment_bohr_magnetons": {"cell": 0.97, "in_the_dopant's_sphere": 0.16, "in_its_neighbours'": 0.47}, "conduction_edge": {"note": "It isn't well defined, since the dopant spreads its weight over levels that lie well apart.", "split_in_the_minority_spin_between": [{"shift_eV": -0.573, "weight_percent": 52}, {"shift_eV": 0.36, "weight_percent": 46}]}, "valence_edge": {"shift_eV": -0.008, "weight_kept_percent": 99, "on_the_dopant_percent": 1.2, "minority_spin_over_majority_eV": 0.059}, "gap_between_the_cell's_filled_and_empty_bands_at_the_k_points_run_eV": -0.012, "impurity_bands_in_the_gap": [{"spin": "majority", "mean_eV": 1.16, "range_eV": [0.84, 1.23], "filled_percent": 98, "on_the_dopant_percent": 28, "on_its_neighbours_percent": 51, "can_hold_electrons": 1}, {"spin": "minority", "mean_eV": 1.57, "range_eV": [1.22, 1.66], "filled_percent": 2, "on_the_dopant_percent": 28, "on_its_neighbours_percent": 49, "can_hold_electrons": 1}], "dopant's_own_levels": [{"shell": "s", "lies": "in the gap", "spin": "majority", "mean_eV": 1.16, "range_eV": [0.94, 1.23], "filled_percent": 98, "on_the_dopant_percent": 28}, {"shell": "s", "lies": "in the gap", "spin": "minority", "mean_eV": 1.58, "range_eV": [1.32, 1.66], "filled_percent": 1, "on_the_dopant_percent": 28}], "energies_looked_at_eV": [-1.2, 5.0], "notes": ["The cell's own gap is negative, as its filled and empty bands overlap."]}, "LAK, a meta-GGA made for gaps and bonding": {"k_mesh": "6×6×6, shifted off Γ", "spin": "It was started with a moment, and the array's moments are all parallel. An edge's level is the two spins' mean.", "outcome": "The dopant mixes so strongly with the host's conduction band that its electrons are neither clearly free nor clearly bound, so they are given no number, Fermi level or mass.", "moment_bohr_magnetons": {"cell": 0.99, "in_the_dopant's_sphere": 0.16, "in_its_neighbours'": 0.47}, "conduction_edge": {"note": "It isn't well defined, since the dopant spreads its weight over levels that lie well apart.", "split_in_the_majority_spin_between": [{"shift_eV": -0.794, "weight_percent": 43}, {"shift_eV": 0.304, "weight_percent": 55}]}, "valence_edge": {"shift_eV": -0.01, "weight_kept_percent": 99, "on_the_dopant_percent": 1.3, "minority_spin_over_majority_eV": 0.048}, "gap_between_the_cell's_filled_and_empty_bands_at_the_k_points_run_eV": 0.042, "impurity_bands_in_the_gap": [{"spin": "majority", "mean_eV": 1.12, "range_eV": [0.81, 1.2], "filled_percent": 100, "on_the_dopant_percent": 27, "on_its_neighbours_percent": 50, "can_hold_electrons": 1}], "dopant's_own_levels": [{"shell": "s", "lies": "in the gap", "spin": "majority", "mean_eV": 1.13, "range_eV": [0.91, 1.2], "filled_percent": 100, "on_the_dopant_percent": 28}, {"shell": "s", "lies": "in the conduction band", "spin": "minority", "mean_eV": 1.66, "range_eV": [1.4, 1.75], "filled_percent": 0, "on_the_dopant_percent": 28}], "energies_looked_at_eV": [-1.1, 4.7]}}, "run_times": ["PBEsol relaxation of a doped cell in VASP, 6 runs (64 atoms): 216 to 462 s each on 8 vCPUs (AMD EPYC, Intel Xeon).", "r²SCAN relaxation of a doped cell in VASP, 2 runs (64 atoms): 486 to 3,836 s each on 32 vCPUs (AMD EPYC).", "r²SCAN relaxation of a doped cell in VASP (32 atoms): 421 s on 16 vCPUs (Intel Xeon).", "r²SCAN stress of the doped cell in VASP (32 atoms): 1,277 s on 16 vCPUs (AMD EPYC).", "r²SCAN stress of the undoped cell in VASP (32 atoms): 750 s on 16 vCPUs (AMD EPYC).", "r²SCAN bands of the doped cell in VASP (32 atoms): 628 s on 32 vCPUs (AMD EPYC).", "r²SCAN bands of the undoped cell in VASP (32 atoms): 532 s on 32 vCPUs (AMD EPYC).", "TASK bands of the doped cell in VASP (32 atoms): 640 s on 32 vCPUs (Intel Xeon).", "TASK bands of the undoped cell in VASP (32 atoms): 369 s on 32 vCPUs (AMD EPYC).", "LAK bands of the doped cell in VASP (32 atoms): 561 s on 32 vCPUs (AMD EPYC).", "LAK bands of the undoped cell in VASP (32 atoms): 490 s on 32 vCPUs (AMD EPYC).", "HSE06 bands of the doped cell in VASP (32 atoms): 2,579 s on 32 vCPUs (AMD EPYC).", "HSE06 bands of the undoped cell in VASP (32 atoms): 1,481 s on 32 vCPUs (AMD EPYC)."]}